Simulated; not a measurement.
{"formula": "Fr3MnH6", "space_group": "Fm-3m", "property": "optical response and colour of a metal", "method": {"name": "r²SCAN", "program": "dft", "known_error": "In our tests on 21 metals, its reflectance near 633 nm missed the measured one by 4 percentage points in the median, but by 19 to 28 in copper, TiN and AuAl₂, and in an earlier test by 38 in VN."}, "notes": ["The spectrum is that of independent particles, without local fields or spin–orbit coupling. The free electrons' damping isn't calculated, but taken as 0.1 eV. The transitions between bands are smeared by 0.1 eV, and their lifetimes, which would smooth peaks and dips, are left out.", "A reflectance is a flat surface's at normal incidence, and the colour is that of its mirror reflection in daylight. They and ε are means over polarisations. The film is free-standing and has that mean ε, and the sunlight is AM1.5G. The sphere is far smaller than the wavelength, and a value for a range is a mean over photon energy.", "These are the figures of the magnetic order that is given, and can change much with that order. The plasma energy and colour can be far off if the moments are false.", "The lowest plasmon is taken as the first energy at which ε₁ rises through zero with an ε₂ under 2, or under 5 if that zero is sharp. The strongest peak of energy loss can lie far higher.", "The remaining notes are on the crystal's structure and ground state.", "Nearly all the compounds of Fr from which the hull is built are copies of like elements' compounds, so a missing competing phase is likelier than usual.", "r²SCAN can give a metal moments that are too large, or that the real one lacks, and can choose the wrong order."], "structure": {"cell": {"a": 9.469}, "sites": [["Fr", "4a", 0, 0, 0], ["Fr", "8c", 0.25, 0.25, 0.25], ["Mn", "4b", 0.5, 0.5, 0.5], ["H", "24e", 0.3139, 0, 0]], "relaxed_in": "r²SCAN", "starting_structure": "a guess, made by putting other elements into another crystal's structure, with its cell estimated from like compounds, by learned potentials and a fit to DFT's volumes"}, "values": {"unscreened_plasma_energy_of_free_electrons_eV": 1.86, "lowest_plasmon_eV": 1.22, "interband_onset_eV": null, "width_of_clear_window_above_plasmon_eV": 2.28, "reflectance_percent": {"450 nm": 10, "550 nm": 7, "633 nm": 6, "650 nm": 6}, "permittivity_at_633_nm": {"ε1": 2.6, "ε2": 0.58}, "interband_ε2": {"0.5 eV": 10, "0.75 eV": 3.3, "1 eV": 0.0, "1.25 eV": 0.03, "1.5 eV": 0.06, "2 eV": 0.53, "3 eV": 0.46, "5 eV": 3.7}, "colour_CIELAB": {"L*": 32, "a*": 2, "b*": -10, "C*": 10}, "sunlight_absorbed_by_an_opaque_piece_percent": 76, "daylight_through_a_10_nm_film_percent": 94, "absorption_of_a_small_sphere_in_water_um2_per_um3": {"400 to 700 nm": 2.8, "700 to 1350 nm": 14}, "mean_interband_ε2_from_800_to_2500_nm": 2.0}, "ground_state": {"method": "r²SCAN", "program": "dft", "energy_above_hull_meV_per_atom": 46, "magnetic_order": "ferromagnetic"}, "notes_on_the_results": {"notes": ["With the transitions between bands, the lowest plasmon lies at 1.22 eV, where the mean ε₁ rises through zero and ε₂, with the free electrons' part, is 0.21.", "Up to 8 eV, the mean ε₂ of the transitions between bands has local peaks of 0.54 at 2.0 eV, 0.62 at 2.8 eV, 3.3 at 4.2 eV and 4.2 at 5.1 eV. It is already over 1 at 0.3 eV, the lowest energy that is looked at, so no onset is given. But it falls under 1 higher up. Counting only energies below 5 eV, it stays there longest from 0.83 eV, and that stretch ends at 3.50 eV. It stays under 1 from the plasmon up to 3.50 eV, which is a clear window of 2.28 eV.", "Between 0.5 and 5 eV, a small sphere of it in water absorbs with its most prominent peak at 0.94 eV, where its cross-section for each volume is 225 μm² per μm³ and ε is −3.5 + 0.45i. The sphere's plasmon needs ε₁ near −3.5 and a small ε₂."]}, "run_times": {"this_property": ["r²SCAN single point with independent-particle optics (10 atoms, 432 k-points, 66 empty bands, k·p interpolation between the k-points, spin-polarised): 18 min on 4 vCPUs (Intel Xeon)."]}}